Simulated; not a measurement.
{"formula": "SrSn3Br8", "space_group": "R-3m", "property": "orbital make-up of the electronic states", "method": {"name": "r²SCAN+rVV10, with Löwdin's projections of the states", "program": "our DFT code", "known_error": "In our tests on 61 crystals, our DFT code and VASP agreed within 0.05 eV on a centre and 1 point on a share nine times in ten, but another choice of orbitals often changes a share by 10 to 60% of itself, and typically moves a centre by 0.1 eV, or by 0.3 for an early metal's d and 0.7 for a metal's p."}, "notes": ["Our DFT code projects the states on free atoms' orbitals, made orthogonal by Löwdin's method, and our own script averages over energy, so counts and shares are approximate.", "A shell's centre is the mean energy of the middle 80% of its filled states, over all its element's atoms, and its marks are the means around their 10% and 90% points. Its count includes its share of the bonds, so a formally empty shell has one too.", "Energies are from the valence-band top, and states are counted down to −17 eV. A shell may have gaps between its marks, so its centre is a mean and needn't be a level. Weight in a distant band can pull a mark far out, and the centre too.", "The shares of the highest filled and the lowest empty state are means over any states that are degenerate with them. Those within 0.3 eV can differ, since a flatter band nearby can outweigh that state.", "The rest of the states lies in shells that aren't named, such as most elements' outer s, or in no orbital, as between the atoms. Most metals' empty p shells aren't projected on, so their neighbours' counts and shares take in part of that weight.", "The empty d shell of Sr is projected on for the shares, and not for the counts.", "The d shell of Sr is wide enough to take in part of the neighbours' states, so its weight in the filled states can be too high.", "These states are calculated without spin–orbit coupling, which would split Br 4p and Sn 5p.", "The remaining notes are on the crystal's structure and ground state.", "The gap of a halide in r²SCAN+rVV10 is typically 25 to 35% too narrow, by our tests."], "structure": {"cell": {"a": 8.805, "c": 18.485}, "sites": [["Sr", "3a", 0, 0, 0], ["Sn", "9e", 0.5, 0, 0], ["Br", "6c", 0, 0, 0.2455], ["Br", "18h", 0.1642, 0.8358, 0.58]], "relaxed_in": "r²SCAN+rVV10", "starting_structure": "a calculated one from the Alexandria database"}, "values": {"filled_shells": {"Sn 5s": {"electrons_per_atom": 2.0, "centre_eV": -4.99, "lower_mark_eV": -6.9, "upper_mark_eV": -0.3}, "Sn 5p": {"electrons_per_atom": 1.4, "centre_eV": null, "lower_mark_eV": null, "upper_mark_eV": -2.4}, "Br 4p": {"electrons_per_atom": 5.4, "centre_eV": -2.35, "lower_mark_eV": -3.9, "upper_mark_eV": -1.0}}, "shares_within_0.3_eV_of_the_valence_band_top_percent": {"Br 4p": 69, "Sn 5s": 28, "Sr 4d": 1, "the rest": 1}, "shares_within_0.3_eV_of_the_conduction_band_bottom_percent": {"Sn 5p": 79, "Br 4p": 9, "the rest": 11}, "shares_of_the_highest_filled_state_percent": {"Br 4p": 72, "Sn 5s": 27, "the rest": 1}, "shares_of_the_lowest_empty_state_percent": {"Sn 5p": 82, "Br 4p": 5, "the rest": 13}}, "ground_state": {"method": "r²SCAN+rVV10", "program": "our DFT code", "energy_above_hull_meV_per_atom": 52, "magnetic_order": "none"}, "notes_on_the_results": {"notes": ["Part of Sn 5p lies far down, among the s bands, which pull its lower mark down to −14.1 eV, and can pull its centre too, which comes out at −4.23 eV, so neither is given as a value."]}, "run_times": {"this_property": ["Our DFT code, r²SCAN+rVV10 single point with density of states, 2 runs (12 atoms, 4×4×4 k-mesh, 8×8×8 k-mesh for the density of states): 27 to 28 s each on 16 vCPUs (Intel Xeon).", "Of these, the runs added for the analysis of the shells (methods run: r²SCAN+rVV10) used 7.5 vCPU-minutes.", "Of these, the runs added for the analysis of the band edges (methods run: r²SCAN+rVV10) used 7.2 vCPU-minutes.", "A calculation may also rest on runs that weren't added for it."]}}